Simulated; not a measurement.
{"formula": "FrCo2F6", "space_group": "Imma", "property": "electric field gradients and quadrupole couplings", "method": {"name": "r²SCAN+U (U = 2.3 eV on Co)", "program": "dft", "known_error": "In our tests on 74 crystals, none a known magnet or with a U, 83 quadrupole couplings lay typically 10% from the measured ones, but small ones can be far off, and in four salts with nearly degenerate d orbitals Fe's Mössbauer splittings were mostly 1.6 to 3 times too large."}, "notes": ["The gradients are for atoms at rest. Vzz is the tensor's principal value of largest size. A coupling is the size of eQVzz/h, for the isotope's tabulated quadrupole moment Q (Stone, IAEA, INDC(NDS)-0833, 2021). A site's number counts its element's sites in the structure's order.", "We haven't compared a gradient at Fr with measurement, so the known error doesn't cover it.", "The gradients are those of the magnetic state, whose order, uneven filling of the orbitals or slight distortion can give a site a gradient or an asymmetry that the structure's symmetry forbids. Where it makes a site's atoms differ, the largest is given. An NQR line leaves out the hyperfine field of that order, which would split it.", "The values leave out spin–orbit coupling.", "The remaining notes are on the crystal's structure and ground state.", "Nearly all the compounds of Fr from which the hull is built are copies of like elements' compounds, so a missing competing phase is likelier than usual.", "In our tests on five chlorides and bromides, the gap in r²SCAN with a U was up to 1.5 eV too narrow. We have tested no fluoride, whose gap may be several eV too narrow.", "r²SCAN+U can choose the wrong magnetic order, or give one to a crystal that really has none."], "caution": "The crystal's structure or ground state is in some doubt; see the notes after the results.", "structure": {"cell": {"a": 7.382, "b": 7.405, "c": 10.308}, "sites": [["Fr", "4e", 0, 0.25, 0.6253], ["Co", "4a", 0, 0, 0], ["Co", "4c", 0.25, 0.25, 0.25], ["F", "4e", 0, 0.25, 0.3148], ["F", "4e", 0, 0.25, 0.9291], ["F", "16j", 0.2002, 0.0642, 0.1282]], "relaxed_in": "r²SCAN+U (U = 2.3 eV on Co)", "starting_structure": "a guess, made by putting other elements into another crystal's structure, with its cell estimated from like compounds, by learned potentials and a fit to DFT's volumes"}, "values": {"sites": {"Fr": {"Vzz_1e21_V_per_m2": -2.8, "asymmetry": 0.57}, "Co1": {"Vzz_1e21_V_per_m2": 9.39, "asymmetry": 0.34, "Vzz_axis": "at 58° to its shortest bond (to F)", "isotope": "59Co", "quadrupole_coupling_size_MHz": 95.4, "highest_NQR_line_MHz": 20.2}, "Co2": {"Vzz_1e21_V_per_m2": 21.1, "asymmetry": 0.38, "Vzz_axis": "along b", "isotope": "59Co", "quadrupole_coupling_size_MHz": 215, "highest_NQR_line_MHz": 45.3}, "F1": {"Vzz_1e21_V_per_m2": 9.61, "asymmetry": 0.06}, "F2": {"Vzz_1e21_V_per_m2": 8.29, "asymmetry": 0.59}, "F3": {"Vzz_1e21_V_per_m2": 9.8, "asymmetry": 0.19}}}, "ground_state": {"method": "r²SCAN+U", "program": "dft", "energy_above_hull_meV_per_atom": 0, "magnetic_order": "ferrimagnetic", "kind_of_order_is_decided_in_this_method": false}, "notes_on_the_results": {"notes": ["By Löwdin's projections, Co1's d orbitals hold 7.16 electrons, and dxy + dx²−y² − (dxz + dyz)/2 − dz² is +0.34, with z along the axis of Vzz; Co2's d orbitals hold 6.71 electrons, and dxy + dx²−y² − (dxz + dyz)/2 − dz² is +0.75, with z along the axis of Vzz. These counts move charge from anions to cations, so they compare only between sites with like neighbours, and to about 0.03 electron. A positive imbalance makes Vzz more positive, but uneven p orbitals, which aren't counted, often outweigh it.", "The remaining notes are on the crystal's structure and ground state.", "The magnetic order is undecided, since the lowest states are too close to rank with confidence.", "The gap depends on the order: in r²SCAN+U and on the same k-points, another state, with opposed spins and no net moment, has a gap that is 0.36 eV wider.", "Against the structure on which the magnetic orders were first compared, the lowest one's relaxation shifts atoms by up to 0.08 Å.", "The electrons with a U may settle in several states, and this is the lowest that a search found in this cell."]}, "run_times": {"this_property": ["r²SCAN+U single point with electric field gradients (18 atoms, 5×5×5 k-mesh, spin-polarised): 96 s on 16 vCPUs (Intel Xeon).", "r²SCAN+U single point (18 atoms, 5×5×5 k-mesh, spin-polarised): 1.8 min on 16 vCPUs (Intel Xeon).", "Together these used 55 vCPU-minutes."]}}